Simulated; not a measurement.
{"formula": "CsFeScSe3", "space_group": "Cmcm", "property": "electric field gradients and quadrupole couplings", "method": {"name": "r²SCAN+rVV10", "program": "dft", "known_error": "In our tests on 74 crystals, none a known magnet or with a U, 83 quadrupole couplings lay typically 10% from the measured ones, but small ones can be far off, and in four salts with nearly degenerate d orbitals Fe's Mössbauer splittings were mostly 1.6 to 3 times too large."}, "notes": ["The gradients are for atoms at rest. Vzz is the tensor's principal value of largest size. A coupling is the size of eQVzz/h, for the isotope's tabulated quadrupole moment Q (Stone, IAEA, INDC(NDS)-0833, 2021). A site's number counts its element's sites in the structure's order.", "The gradients are those of the magnetic state, whose order, uneven filling of the orbitals or slight distortion can give a site a gradient or an asymmetry that the structure's symmetry forbids. Where it makes a site's atoms differ, the largest is given. An NQR line leaves out the hyperfine field of that order, which would split it.", "The remaining notes are on the crystal's structure and ground state.", "r²SCAN+rVV10 can give a metal moments that are too large, or that the real one lacks, and can choose the wrong order.", "r²SCAN puts the magnetic metals Cr, Fe and Co too low in energy beside many of their compounds, so this crystal's energy above the hull may be too high."], "caution": "Some of these results are doubtful; see the notes after them.", "values": {"sites": {"Cs": {"Vzz_1e21_V_per_m2": 7.51, "asymmetry": 0.61, "isotope": "133Cs", "quadrupole_coupling_size_MHz": 0.623, "highest_NQR_line_MHz": 0.128}, "Fe": {"Vzz_1e21_V_per_m2": 13.7, "asymmetry": 0.34}, "Sc": {"Vzz_1e21_V_per_m2": 1.28, "asymmetry": 0.15, "Vzz_axis": "at 82° to its shortest bond (to Se)", "isotope": "45Sc", "quadrupole_coupling_size_MHz": 6.79, "highest_NQR_line_MHz": 1.45}, "Se1": {"Vzz_1e21_V_per_m2": 6.1, "asymmetry": 0.06}, "Se2": {"Vzz_1e21_V_per_m2": 5.39, "asymmetry": 0.18}}}, "structure": {"cell": {"a": 3.972, "b": 15.992, "c": 10.322}, "sites": [["Cs", "4c", 0, 0.2556, 0.25], ["Fe", "4c", 0, 0.5306, 0.25], ["Sc", "4a", 0, 0, 0], ["Se", "4c", 0, 0.9414, 0.25], ["Se", "8f", 0, 0.3876, 0.5538]], "relaxed_in": "r²SCAN+rVV10", "starting_structure": "a calculated one, made by putting other elements into a structure from the Materials Project or the Crystallography Open Database and relaxing it with the learned potential PET-OMat"}, "ground_state": {"method": "r²SCAN+rVV10", "program": "dft", "energy_above_hull_meV_per_atom": 27, "magnetic_order": "antiferromagnetic"}, "notes_on_the_results": {"notes": ["At Cs, Fe, Se1 and Se2, a coarser mesh of k-points may change the gradient by up to a quarter, or by 0.04 × 10²¹ V/m² where it is small.", "The remaining notes are on the crystal's structure and ground state.", "The ground state's bands, in r²SCAN+rVV10, touch or overlap only slightly, and that functional can close a real gap."]}, "run_times": {"this_property": ["r²SCAN+rVV10 single point with electric field gradients, 2 runs (24 atoms, spin-polarised): 3.0 min (144 k-points) and 3.2 min (320 k-points) on 16 vCPUs (Intel Xeon)."]}}